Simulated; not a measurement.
{"formula": "Cu2PdAsSe4", "space_group": "I-4", "property": "relaxed structure and formation energy", "method": {"name": "r²SCAN", "program": "dft", "known_error": "On compounds other than oxides and halides in our tests, it missed measured formation enthalpies by 0.06 eV per atom and volumes by 1.6% on average. Its competing phases and elements may have used any of our builds. Put on one zero, their energies agreed within 0.13 meV per atom in nine of ten, but about one magnetic run in fifty ended in another state."}, "notes": ["A learned potential took the relaxation's first steps, and DFT finished it. No distortion of lower symmetry was looked for, except any that an order of spins or orbitals brings, so the crystal may be unstable against one.", "The hull is built from a list of measured and predicted phases of these elements, in the same method. Most of those were relaxed by a learned potential and then loosely by DFT, which in a few left the potential's cell as it was.", "In our tests the cohesive energies of 22 transition metals missed by 0.4 eV per atom on average, and a compound carries its elements' errors in proportion.", "The states at the Fermi level are averaged over about 0.1 eV.", "A label such as Cu1 counts that element's sites, in the structure's order.", "Our list of phases has no other structure of this formula, so none was compared."], "structure": {"cell": {"a": 5.522, "c": 11.59}, "sites": [["Cu", "2a", 0, 0, 0], ["Cu", "2c", 0, 0.5, 0.25], ["Pd", "2b", 0, 0, 0.5], ["As", "2d", 0, 0.5, 0.75], ["Se", "8g", 0.2372, 0.2519, 0.1238]], "relaxed_in": "r²SCAN", "before_relaxation": {"source": "a calculated one from the Alexandria database", "space_group": "I-4", "cell": {"a": 5.602, "c": 11.676}, "sites": [["Cu", "2a", 0, 0, 0], ["Cu", "2c", 0, 0.5, 0.25], ["Pd", "2b", 0, 0, 0.5], ["As", "2d", 0, 0.5, 0.75], ["Se", "8g", 0.236, 0.254, 0.1231]]}}, "values": {"formation_energy_eV_per_atom": -0.133, "energy_above_hull_meV_per_atom": 123, "cohesive_energy_eV_per_atom": 3.24, "band_gap_eV": 0.0, "states_at_fermi_level_per_eV_per_atom": 0.59, "unenhanced_sommerfeld_coefficient_mJ_per_K2_per_mol_of_atoms": 1.39, "density_g_per_cm3": 5.87, "volume_Å3_per_atom": 22.09, "magnetic_order": "none", "dimensions_of_bonding": 3, "is_polar": false, "nearest_neighbours_Å": {"Cu–Se": 2.39, "Pd–Se": 2.46, "As–Se": 2.49}, "neighbours": {"Cu1": "4 Se at 2.39 Å [CuSe₄ tetrahedron]", "Cu2": "4 Se at 2.39 Å [CuSe₄ tetrahedron, angles 105 to 112°]", "Pd": "4 Se at 2.46 Å [PdSe₄ tetrahedron]", "As": "4 Se at 2.49 Å [AsSe₄ tetrahedron]", "Se": "2 Cu at 2.39 Å, 1 Pd at 2.46 Å and 1 As at 2.49 Å"}, "shortest_distances_of_other_pairs_Å": {"Cu–Pd": 3.9}, "lowest_mixture_of_other_formulas": [{"formula": "Cu3AsSe4", "space_group": "I-42m", "share_of_atoms": 0.5, "formation_energy_eV_per_atom": -0.194, "structure_is_from": "the Materials Project"}, {"formula": "PdSe2", "space_group": "Pbca", "share_of_atoms": 0.188, "formation_energy_eV_per_atom": -0.325, "structure_is_from": "the Materials Project"}, {"formula": "PdAsSe", "space_group": "P2_13", "share_of_atoms": 0.188, "formation_energy_eV_per_atom": -0.383, "structure_is_from": "the Materials Project"}, {"formula": "CuSe", "space_group": "P-3m1", "share_of_atoms": 0.125, "formation_energy_eV_per_atom": -0.203, "structure_is_from": "our own calculations"}], "energy_above_that_mixture_meV_per_atom": 123}, "notes_on_the_results": {"notes": ["Through its 4 Se, each Cu shares corners with 4 Cu (Cu–Se–Cu 114°), 4 Pd and 4 As. Through its 4 Se, Pd shares corners with 8 Cu and 4 As. Through its 4 Se, As shares corners with 8 Cu and 4 Pd.", "The formation energy is relative to fcc Cu, fcc Pd (ferromagnetic in r²SCAN, unlike the real metal; the moments lower that metal by about 10 meV per Pd atom), black As (not its usual form) and trigonal Se.", "No lower state came from starting with parallel or opposed spins."]}, "run_times": {"relaxation_and_ground_state": ["The learned potential PET-MAD, first guess at the structure, which DFT may not use (8 atoms): 11 s on 4 vCPUs (AMD EPYC).", "r²SCAN single point, 7 runs (8 atoms): from 13 s (200 k-points, light settings) to 43 s (600 k-points) on 4 vCPUs (Intel Xeon), summing to 2.9 min.", "r²SCAN single point, 2 runs (16 atoms, spin-polarised, light settings): 20 s (100 k-points) and 27 s (128 k-points) on 16 vCPUs.", "r²SCAN relaxation (8 atoms, 245 k-points, 5 steps): 10 s on 16 vCPUs (AMD EPYC).", "r²SCAN single point with band energies (8 atoms, 245 k-points, bands at 168 k-points): 14 s on 16 vCPUs (AMD EPYC).", "Together these used 31 vCPU-minutes."]}}